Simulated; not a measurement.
{"fragment": "MoHOCl2", "formula": "MoHOCl2", "face": "Mo(110)", "about": "Part of a network of reactions for the thermal atomic layer deposition of Mo on itself. The slab was cut from the crystal at rev-vdW-DF2's lattice (a = 3.149 Å), and is 6.7 Å thick, with its lowest 50% of atoms held. In rev-vdW-DF2's tests of this slab with Cl, CO and an adatom, a finer k-mesh than the energies' moved an energy of adsorption by up to 0.03 eV (1.5%), a wider cell (where the site was the same) by 0.02 eV (0.8%), and more held layers by 0.02 eV (0.9%), where the percentages are of those energies' mean size. ", "method": "Plane-wave PAW DFT. rev-vdW-DF2 made the structures and vibrations, from starts that learned potentials proposed, and r²SCAN+rVV10, optB88-vdW and RPBE are single points on those structures. optB88-vdW is close kin to rev-vdW-DF2, so their agreement shows little, and RPBE has no dispersion, so it binds large fragments too weakly. A star marks what is adsorbed. Each fragment is alone in its cell on a clean face, where a film that grows is crowded and rough. Energies are electronic, with no zero-point energy unless they say so. The slab is Mo64, with its lowest 32 atoms held, in a cell of 1.12 nm² by 22.5 Å, with a dipole correction. Its k-mesh is 2×2 shifted for structures and 3×3 for energies, which are extrapolated from a Gaussian smearing of 0.2 eV. Each energy had a search for lower electronic states. rev-vdW-DF2's also tested for a magnet, and the other methods have spin only where it found one. Free molecules and solids were relaxed in rev-vdW-DF2 too, in cells and meshes of their own, and each method has one cutoff for them and the slab. Atoms count as bonded within 1.22 times the sum of their covalent radii plus 0.1 Å, and hollows of different stacking aren't told apart. Wavenumbers are with the slab held still, so by the reduced mass the stretch of a bond to one of its atoms is too low, by up to about half where that atom is much the lighter.", "search": "The learned potential PET-MAD relaxed 112 starts, which were made by docking it at random sites. It then tried 64 changes to the lowest. Another learned potential relaxed 144 more starts. DFT relaxed 6 of the proposed structures.", "known_errors": ["Against 9 binding energies of H, O and small molecules on Ru, Rh and Ir, derived from measurements, the mean absolute error was 0.33 eV (29% of the mean size) in rev-vdW-DF2, 0.49 (43%) in r²SCAN+rVV10, 0.33 (29%) in optB88-vdW and 0.29 (25%) in RPBE. In rev-vdW-DF2, all of them were too strong. RPBE's error is mostly that of NH₃ and two alkanes, which it binds too weakly or not at all. In rev-vdW-DF2, 7 differences between them of over 0.2 eV (0.61 on average) were 25% off, and 100% had the right sign. So rev-vdW-DF2 missed our pass mark (0.2 eV and 25%, with differences under 50% off and 85% right in sign). Trends between faces are barely tested. No measured case had a halogen, a precursor or a large ligand, or was on Mo or a compound.", "In all 26 whole reactions that were checked against tabulated enthalpies (of metal halides, carbonyls and RuO₄), all four methods put the way from the gaseous precursor to the film too far uphill, by a mean 1.6 to 1.9 eV a molecule (47% to 57% of the mean size). Their spread doesn't show this error, and how it's shared among the steps is unknown.", "A random 75 early fragments were searched again, about three times as hard and from another seed. In rev-vdW-DF2 that found a state over 0.1 eV lower (3% of a mean formation energy) in 6 of them, by at most 0.8 eV. The larger ones among them had had about 50 to 65 starts on PET-MAD, where later ones have 112."], "first_starts_that_became_something_else_on_PET-MAD": {"MoHOCl* + Cl*": 37, "MoOCl* + Cl* + H*": 12, "MoOCl2* + H*": 9, "MoHO* + 2 Cl*": 4, "others": 3}, "formation_energy_eV": {"reaction": "Mo(solid) + 2 HCl(g) + H2O(g) → MoHOCl2* + 1.5 H2(g)", "rev-vdW-DF2": -4.58, "r²SCAN+rVV10": -4.99, "optB88-vdW": -4.77, "RPBE": -3.02, "range": "1.97 eV, 45% of their mean size (0.41 eV without RPBE)", "signs": "agree"}, "in_rev-vdW-DF2": {"bonded": "Mo to 4 Mo; Cl to 2 Mo (×2); H to 2 Mo; O to 3 Mo", "bonds_to_the_slab_Å": {"Mo1–Mo(s)": [2.33, 2.52, 2.99, 3.2], "Cl2–Mo(s)": [2.55, 2.69], "Cl3–Mo(s)": [2.56, 2.63], "H4–Mo(s)": [1.98, 2.01], "O5–Mo(s)": [2.12, 2.13, 2.13]}, "own_bonds_Å": {"Mo1–Cl2": 2.76, "Mo1–Cl3": 2.52, "Mo1–H4": 1.93, "Mo1–O5": 2.15}, "bader_charge_e": -2.0, "bader_charges_e": {"Mo1": 0.73, "Cl2": -0.6, "Cl3": -0.61, "H4": -0.4, "O5": -1.11}, "work_function_eV": {"clean": 4.84, "with_it": 4.61}, "d_band_centre_of_the_bonded_atoms_when_clean_eV": -0.21, "largest_move_of_a_slab_atom_Å": 0.21, "wavenumbers_cm-1": "72 99 118 135 142 190 209 223 253 343 407 426 872 906 1115", "poses_and_their_eV_above_it_on_the_structures_mesh": [["Mo to 4 Mo; Cl to 2 Mo (×2); H to 2 Mo; O to 3 Mo", 0.0], ["Mo to 4 Mo; Cl to 3 Mo; Cl to 2 Mo; H to 1 Mo; O to 1 Mo", 0.11], ["Mo to 4 Mo; Cl to 3 Mo; Cl to 1 Mo; H to 1 Mo; O to 1 Mo", 0.15]], "structure_Å": "Mo1 0.00 0.00 1.86; Cl2 1.56 2.23 2.30; Cl3 0.89 -2.31 2.30; H4 -1.51 -1.15 1.53; O5 -1.22 1.70 1.37; Mo(s) -0.68 -2.39 0.19; Mo(s) -1.73 0.13 0.03; Mo(s) 0.23 2.71 0.18; Mo(s) 1.24 0.07 -0.10; Mo(s) 2.96 2.61 0.04; Mo(s) 2.15 -2.54 0.08; Mo(s) -2.56 2.70 0.06"}, "doubts": ["Some of these results are doubtful; see the notes after them."], "notes_on_the_results": {"doubts": ["It has a pose 0.14 eV lower in rev-vdW-DF2 that counts as broken, though its Mo–Cl distance is only 3.21 Å, so its energy depends on where a bond is taken to end.", "In DFT 3 of its 6 starts didn't stay whole, and the lowest of those became MoHOCl* + Cl*, so this minimum may be a high and short-lived one, whose energy is no guide to how strongly the face binds it."]}, "run_times": ["a search for a fragment's poses with the learned potential PET-MAD (69 atoms): 454 s on 16 vCPUs (Intel Xeon).", "relaxations with a learned potential, and not DFT (69 atoms): 29 s on one shared H100.", "rev-vdW-DF2 relaxation of a slab, 7 runs (64 to 69 atoms): 29 to 356 s each on 16 vCPUs (AMD EPYC, Intel Xeon).", "rev-vdW-DF2 single point on a slab, with a search for lower electronic states, 3 runs (64 to 69 atoms): 19 to 365 s each on 16 vCPUs (AMD EPYC, Intel Xeon).", "r²SCAN+rVV10 single point on a slab, with a search for lower electronic states, 2 runs (64 to 69 atoms): 123 to 275 s each on 16 vCPUs (AMD EPYC, Intel Xeon).", "optB88-vdW single point on a slab, with a search for lower electronic states, 2 runs (64 to 69 atoms): 37 to 79 s each on 16 vCPUs (AMD EPYC).", "RPBE single point on a slab, with a search for lower electronic states, 2 runs (64 to 69 atoms): 32 to 34 s each on 16 vCPUs (AMD EPYC).", "rev-vdW-DF2 force constants of an adsorbate by finite differences in the DFT code (69 atoms): 390 s on 16 vCPUs (AMD EPYC)."]}